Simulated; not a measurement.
{"formula": "NbIr6Zn5", "space_group": "Cmmm", "property": "plasma frequency and Fermi velocity", "method": {"name": "r²SCAN", "program": "The DFT code and BoltzTraP2 26.3.1", "known_error": "In our tests on 28 metals, its plasma frequencies missed the measured ones by 13% in the median and were mostly too high, most of all in the magnets Fe and FeSn, at 1.7 and 2.6 times the measured."}, "notes": ["BoltzTraP2 interpolated the bands from 516 irreducible k-points. The sums over the Fermi surface are at 300 K, without spin–orbit coupling. The plasma frequency is Drude's, unscreened. All electrons are taken to have one mean free path λ, which isn't calculated. Correlations that make electrons heavier are left out."], "values": {"plasma_frequency_eV": 5.06, "rms_fermi_velocity_1e5_m_per_s": 6.46, "resistivity_times_mean_free_path_1e-16_ohm_m2": 13.1, "lowest_plasma_frequency_eV": 4.61, "highest_plasma_frequency_eV": 5.61, "resistivity_times_mean_free_path_along_best_axis_1e-16_ohm_m2": 11.1, "resistivity_times_mean_free_path_along_worst_axis_1e-16_ohm_m2": 15.7}, "structure": {"cell": {"a": 4.298, "b": 12.835, "c": 6.073}, "sites": [["Nb", "2a", 0, 0, 0], ["Ir", "4l", 0, 0.5, 0.2554], ["Ir", "8n", 0, 0.1684, 0.2531], ["Zn", "2d", 0, 0, 0.5], ["Zn", "4i", 0, 0.3333, 0], ["Zn", "4j", 0, 0.3347, 0.5]], "relaxed_in": "r²SCAN", "starting_structure": "a calculated one from the Alexandria database"}, "ground_state": {"method": "r²SCAN", "program": "dft", "energy_above_hull_meV_per_atom": 63, "magnetic_order": "none"}, "notes_on_the_results": {"notes": ["The plasma frequency is 5.61 eV along a, 4.91 along b and 4.61 along c, with a root mean square of 5.06. On their own k-mesh, these sums have 0.33 states per eV and atom at the Fermi level.", "The resistivity times λ is 11.1 × 10⁻¹⁶ Ω m² along a, 13.2 along b and 15.7 along c, with a harmonic mean of 13.1."]}, "run_times": {"this_property": ["r²SCAN single point with band energies, 5 runs (12 atoms, 270 k-points): from 19 s (bands at 88 k-points) to 34 s (bands at 320 k-points) on 16 vCPUs (Intel Xeon), summing to 2.2 min.", "BoltzTraP2, band interpolation and Boltzmann transport, 3 runs (12 atoms, 5 bands): from 7 s (88 irreducible k-points) to 8 s (516 irreducible k-points) on 4 vCPUs (AMD EPYC), summing to 23 s.", "Together these used 36 vCPU-minutes."]}}